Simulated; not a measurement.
{"formula": "MgTiO3", "space_group": "R-3", "property": "the optical frequencies, with the atoms that move in each", "method": {"name": "lattice dynamics at Γ, starting from the crystal as relaxed in r²SCAN+rVV10", "program": "our DFT code", "run_in": "r²SCAN+rVV10", "as_run": ["Our DFT code calculated the vibrations at Γ from displacements in r²SCAN+rVV10, for the relaxed crystal."], "in_general": "The harmonic frequencies at the zone centre of the primitive cell are calculated in the ground state's own method and magnetic order, for a metal or an insulator. They leave out the longitudinal shift, anharmonicity and the rest of the zone, so they can't show that a crystal is stable. Against 15 or more crystals' measurements, r²SCAN's and HSE06's highest frequency was typically 2 or 3% off, more if soft. Our DFT code gives the force constants, or VASP the forces on displaced atoms, from which our own scripts take them. The scripts impose the crystal's symmetry and the acoustic sum rule, and find the modes."}, "notes": ["Our DFT code calculated the vibrations at Γ from displacements in r²SCAN+rVV10, for the relaxed crystal."], "structure": {"cell": {"a": 5.044, "c": 13.831}, "sites": [["Mg", "6c", 0, 0, 0.1453], ["Ti", "6c", 0, 0, 0.356], ["O", "18f", 0.0181, 0.3715, 0.9199]], "relaxed_in": "r²SCAN+rVV10", "starting_structure": "a measured one from the Crystallography Open Database"}, "values": {"lowest_optical_vibration_at_Γ_in_cm⁻¹": 229, "highest_vibration_at_Γ_without_the_longitudinal_shift_in_cm⁻¹": 721}, "notes_on_the_results": {"notes": ["Optical vibrations at Γ in cm⁻¹, each with the element that has the largest share of its kinetic energy: 229 (77% Ti), 274 (×2, 42% O), 289 (×2, 87% O), 310 (73% Mg), 313 (59% O), 328 (×2, 50% Ti), 332 (×2, 54% Mg), 357 (×2, 57% Mg), 401 (95% O), 415 (46% O), 451 (×2, 92% O), 491 (×2, 64% O), 500 (98% O), 511 (63% O), 559 (×2, 86% O), 654 (×2, 85% O), 716 (93% O), 721 (98% O). In a polar crystal these are the transverse frequencies.", "Each element's frequency in cm⁻¹, if one of its atoms moved in every primitive cell, all in step, with the other atoms held, as a root mean square over sites and directions: Mg 328, Ti 358 and O 476. The root mean square of all the frequencies at Γ, with the three acoustic ones as zero, is 428 cm⁻¹."]}, "run_times": {"this_calculation": ["Our DFT code, r²SCAN+rVV10 finite-difference Γ-point phonons with their ground state (10 atoms, 98 k-points): 5.0 min on 16 vCPUs (Intel Xeon)."]}}